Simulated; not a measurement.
{"formula": "Y6PtSn2", "space_group": "P-62m", "property": "Bader charges", "method": {"name": "r²SCAN, with Bader's analysis of the density", "program": "our DFT code", "known_error": "In our tests on over 100 crystals, our DFT code's and VASP's mean charges of an element differed by 0.01 e in the median, and by about 0.3 e at most, in perchlorates, where our DFT code's match a calculation with all the electrons."}, "notes": ["A Bader charge is not an oxidation state: in a salt it's usually smaller, and in an alloy it also counts how the atoms share the space.", "Our own script averages the atoms' charges, and gives any maximum of the density on a bond between two like atoms of a non-metal or metalloid to those atoms.", "Electrons between the atoms, as in an electride, count as an atom's unless the density has a maximum there.", "The values leave out spin–orbit coupling.", "The remaining notes are on the crystal's structure and ground state.", "r²SCAN can give a metal moments that are too large, or that the real one lacks, and can choose the wrong order."], "structure": {"cell": {"a": 8.384, "c": 4.128}, "sites": [["Y", "3f", 0.4023, 0, 0], ["Y", "3g", 0.7549, 0, 0.5], ["Pt", "1a", 0, 0, 0], ["Sn", "2d", "1/3", "2/3", 0.5]], "relaxed_in": "r²SCAN", "starting_structure": "a calculated one from the Alexandria database"}, "values": {"mean_charges_e": {"Y": 1.35, "Pt": -3.34, "Sn": -2.39}, "mean_basin_volumes_Å3": {"Y": 20.0, "Pt": 42.4, "Sn": 44.5}}, "ground_state": {"method": "r²SCAN", "program": "our DFT code", "energy_above_hull_meV_per_atom": 35, "magnetic_order": "ferromagnetic"}, "run_times": {"this_property": ["Our DFT code, r²SCAN single point with Bader charges (9 atoms, 432 k-points, spin-polarised): 72 s on 4 vCPUs (AMD EPYC)."]}}